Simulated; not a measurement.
{"formula": "ZrRh2IrB", "space_group": "P4/mmm", "property": "plasma frequency and Fermi velocity", "method": {"name": "r²SCAN", "program": "The DFT code and BoltzTraP2 26.3.1", "known_error": "In our tests on 28 metals, its plasma frequencies missed the measured ones by 13% in the median and were mostly too high, most of all in the magnets Fe and FeSn, at 1.7 and 2.6 times the measured."}, "notes": ["BoltzTraP2 interpolated the bands from 11914 irreducible k-points. The sums over the Fermi surface are at 300 K, without spin–orbit coupling. The plasma frequency is Drude's, unscreened. All electrons are taken to have one mean free path λ, which isn't calculated. Correlations that make electrons heavier are left out."], "caution": "Some of these results are doubtful; see the notes after them.", "values": {"plasma_frequency_eV": 0.72, "rms_fermi_velocity_1e5_m_per_s": 3.05, "resistivity_times_mean_free_path_1e-16_ohm_m2": 321, "lowest_plasma_frequency_eV": 0.57, "highest_plasma_frequency_eV": 0.95, "resistivity_times_mean_free_path_along_best_axis_1e-16_ohm_m2": 181, "resistivity_times_mean_free_path_along_worst_axis_1e-16_ohm_m2": 524}, "structure": {"cell": {"a": 4.128, "c": 4.114}, "sites": [["Zr", "1a", 0, 0, 0], ["Rh", "2e", 0, 0.5, 0.5], ["Ir", "1c", 0.5, 0.5, 0], ["B", "1d", 0.5, 0.5, 0.5]], "relaxed_in": "r²SCAN", "starting_structure": "a calculated one from the Alexandria database"}, "ground_state": {"method": "r²SCAN", "program": "dft", "energy_above_hull_meV_per_atom": 81, "magnetic_order": "none"}, "notes_on_the_results": {"notes": ["The plasma frequency is 0.57 eV in the ab plane and 0.95 along c, with a root mean square of 0.72. On their own k-mesh, these sums have 0.030 states per eV and atom at the Fermi level.", "The resistivity times λ is 524 × 10⁻¹⁶ Ω m² in the ab plane and 181 along c, with a harmonic mean of 321.", "In this method it has few carriers, whose number rests on a slight overlap of the bands, so these figures are only rough.", "The remaining notes are on the crystal's structure and ground state.", "The ground state's bands, in r²SCAN, touch or overlap only slightly, and that functional can close a real gap."]}, "run_times": {"this_property": ["r²SCAN single point with band energies, 7 runs (5 atoms, 588 k-points): from 9 s (bands at 112 k-points) to 20 s (bands at 320 k-points) on 4 vCPUs (Intel Xeon), summing to 1.7 min.", "r²SCAN single point with band energies, 11 runs (5 atoms, 588 k-points): from 7 s (bands at 1,472 k-points) to 29 s (bands at 1,662 k-points) on 16 vCPUs, summing to 2.3 min.", "BoltzTraP2, band interpolation and Boltzmann transport, 4 runs (5 atoms): from 2 s (4 bands, 112 irreducible k-points) to 24 s (6 bands, 1,662 irreducible k-points) on 4 vCPUs (AMD EPYC), summing to 32 s.", "BoltzTraP2, band interpolation and Boltzmann transport, 2 runs (5 atoms, 6 bands): 82 s (4,416 irreducible k-points) and 10 min (11,914 irreducible k-points) on 32 vCPUs (Intel Xeon).", "Together these used 6.9 vCPU-hours."]}}